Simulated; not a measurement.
{"formula": "PbSnTe2", "space_group": "P4/mmm", "property": "shifts of the vibrations at Γ with pressure", "method": {"name": "harmonic modes at Γ, from force constants by displacements in r²SCAN+rVV10, in cells with 1% less and more volume, with the shape and atoms relaxed", "program": "The DFT code, with our own scripts for the modes and their slopes", "known_error": "In our tests on 14 insulators without moments, half of 62 measured slopes, all under 10 cm⁻¹ per GPa, were met within 0.4, and nine in ten within 1.1."}, "notes": ["A Grüneisen parameter is −d ln ν/d ln V, and a slope is that times the frequency over the bulk modulus, both at zero pressure and 0 K.", "A line whose frequency is imaginary or zero is given no shift.", "Under 50 cm⁻¹ neither a Grüneisen parameter nor a slope counts as a value, since a small error in the forces can change them much.", "In our tests, two codes' Grüneisen parameters differed by up to 0.15 for lines above 170 cm⁻¹, and mostly by up to 0.4 for those from 90 to 150, and none under 90 was compared. For a line near 90 cm⁻¹ that pressure softens fast, they were −5.9 and −4.4.", "Polar modes are taken at their transverse frequencies.", "A negative frequency is an imaginary one.", "The vibrations are calculated without spin–orbit coupling, which can shift them with such heavy atoms.", "The remaining notes are on the crystal's structure and ground state.", "Without spin–orbit coupling, the gap in r²SCAN+rVV10 of a compound of Pb, Bi or Po can be far wider than the real one, as it is in PbTe and Bi₂Te₃.", "With spin–orbit coupling a gap in r²SCAN+rVV10 is usually too narrow, so it needn't be nearer the real one than the gap without."], "caution": "Some of these results are doubtful; see the notes after them.", "structure": {"cell": {"a": 4.537, "c": 6.414}, "sites": [["Pb", "1a", 0, 0, 0], ["Sn", "1d", 0.5, 0.5, 0.5], ["Te", "1b", 0, 0, 0.5], ["Te", "1c", 0.5, 0.5, 0]], "relaxed_in": "r²SCAN+rVV10", "starting_structure": "an ordered model of a disordered alloy, made by putting other elements into a structure from the Materials Project or the Crystallography Open Database and relaxing it with the learned potential PET-OMat"}, "values": {"highest_mode_slope_cm-1_per_GPa": null, "highest_mode_gruneisen_parameter": null, "least_gruneisen_parameter_of_modes_from_50_cm-1": null, "modes": [{"frequency_cm-1": -50, "symmetry": "Eu", "allowed_in": "infrared", "gruneisen_parameter": null, "slope_cm-1_per_GPa": null, "kinetic_energy_and_motion": "Sn 55%, Te 44%"}, {"frequency_cm-1": -46, "symmetry": "A2u", "allowed_in": "infrared", "gruneisen_parameter": null, "slope_cm-1_per_GPa": null, "kinetic_energy_and_motion": "Te 50%, Sn 47%"}, {"frequency_cm-1": 29, "symmetry": "Eu", "allowed_in": "infrared", "gruneisen_parameter": null, "slope_cm-1_per_GPa": null, "kinetic_energy_and_motion": "Pb 46%, Te 30%, Sn 25%"}, {"frequency_cm-1": 39, "symmetry": "A2u", "allowed_in": "infrared", "gruneisen_parameter": null, "slope_cm-1_per_GPa": null, "kinetic_energy_and_motion": "Pb 47%, Sn 33%, Te 20%"}, {"frequency_cm-1": 71, "symmetry": "Eu", "allowed_in": "infrared", "gruneisen_parameter": null, "slope_cm-1_per_GPa": null, "kinetic_energy_and_motion": "Te 82%, Pb 17%"}, {"frequency_cm-1": 74, "symmetry": "A2u", "allowed_in": "infrared", "gruneisen_parameter": null, "slope_cm-1_per_GPa": null, "kinetic_energy_and_motion": "Te 86%"}], "bulk_modulus_GPa": 46, "percent_change_of_axes_for_1_percent_of_volume": {"a": 0.33, "c": 0.34}}, "ground_state": {"method": "r²SCAN+rVV10", "program": "dft", "energy_above_hull_meV_per_atom": 8, "magnetic_order": "none"}, "notes_on_the_results": {"notes": ["An imaginary frequency means that in r²SCAN+rVV10 the crystal would distort along that vibration. Moving the atoms along the vibration at 50i cm⁻¹ would lower the space group to Amm2 or Pmm2, or further, depending on how its components are combined.", "No shift counts as a value, since the structure is unstable as calculated.", "Its harmonic spectrum, by frozen waves, has a mode of 41i cm⁻¹ at Γ, so the crystal may distort at 0 K, and all of this is for the undistorted structure."]}, "run_times": {"this_property": ["r²SCAN+rVV10 relaxation in a fixed cell, 5 runs (4 atoms, 256 k-points, 1 step): 7 to 9 s each on 4 vCPUs (Intel Xeon), summing to 40 s.", "r²SCAN+rVV10 finite-difference Γ-point phonons with their ground state, 3 runs (4 atoms, 256 k-points): 15 to 17 s each on 16 vCPUs (AMD EPYC), summing to 47 s.", "Together these used 15 vCPU-minutes."]}}